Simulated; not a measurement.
{"material": "Cr(110) on Si₂N₂O(010) (sinoite structure)", "family": "metal films on covalent crystals", "design": {"metal": "Cr(110)", "substrate": "Si2N2O(010)"}, "interface": "Cr(110) on Si₂N₂O(010) (sinoite structure)", "metal_structure": "bcc", "model": "A clean film on a clean face, at 0 K. It is strained to a common cell with at least six of its atoms to a layer, and never to a smaller one or a multiple of that, even where the two lattices match, so it usually meets the face at many different sites. The work of adhesion is the work to part them, or twice the metal's surface energy if that is less. The contact angle follows from it by the Young–Dupré equation.", "method": "r²SCAN+rVV10 with PAW at 450 eV, in our DFT code. The learned potential PET-MAD searched for the face's reconstruction and the film's placing, and DFT relaxed the lowest that it found, with the ceramic's lower half held and the film's outer layers rigid. There is no dipole correction. Each material's crystal and surface energy, and an insulator's band edges, were calculated once beforehand, and aren't among this design's timed runs.", "check_against_measurements": {"summary": "This method failed its check. The work of adhesion was compared with published wetting, mostly read at second hand. Nearly all is of liquid drops, whose works were divided by 0.78, the median ratio of the liquids' measured tensions to the calculated surface energies. On 27 pairs, changes were 0.65 J/m² off, where 0.45 was allowed and predicting none gives 0.61, and the values were 0.7 J/m² too high on average, perhaps because the measured faces were oxidised. Changes of metal on one crystal were 0.44 off, against 0.70, and changes of crystal 0.92, against 0.36. The angle was not scored, and the height and the barrier are unchecked. Only six of the listed crystals were compared, and no film of Sb, Bi or a compound.", "properties": {}}, "warnings": ["This method makes chromium far too magnetic, with 2.4 to 2.8 μB inside test films and a lattice constant of 2.945 Å in our DFT code, and 2.7 μB and 2.950 Å for the crystal in VASP, against a measured 0.62 μB and 2.884 Å (as quoted by Harris-Lee et al. 2021, arXiv:2103.02532). Held nonmagnetic, in cells of other strains, its surface energy was a quarter higher, and its work to part about 0.1 J/m² higher on three oxides and 1.0 higher on one nitride. So its values needn't be real chromium's.", "The pair was screened for reactions by a potential with no spin, which can miss this metal's."], "work_of_adhesion_J_per_m2": 2.97, "work_to_part_J_per_m2": 2.97, "work_to_part_before_sides_relax_J_per_m2": 4.72, "work_to_part_by_PET_MAD_J_per_m2": 2.94, "given_back_as_sides_relax_J_per_m2": {"film": 0.14, "ceramic": 1.61}, "contact_angle_degrees": 93, "metal_surface_energy_J_per_m2": 3.13, "ceramic_surface_energy_mean_of_both_faces_J_per_m2": 2.42, "first_layer_above_highest_ceramic_atom_angstrom": 1.71, "first_layer_to_nearest_ceramic_atom": {"Cr–N": {"least_angstrom": 2.02, "mean_angstrom": 2.53, "film_atoms": 14, "film_atoms_near_the_least": 8, "near_means_within_angstrom": 0.35}, "Cr–Si": {"least_angstrom": 2.52, "mean_angstrom": 2.84, "film_atoms": 14, "film_atoms_near_the_least": 8, "near_means_within_angstrom": 0.35}, "Cr–O": {"least_angstrom": 2.68, "mean_angstrom": 3.36, "film_atoms": 14, "film_atoms_near_the_least": 4, "near_means_within_angstrom": 0.35}}, "in_the_top_angstrom_of_a_cell_of_the_bare_face": "2 N, 2 O and 2 Si", "area_angstrom2": 85.9, "film_principal_strains": [0.0524, -0.0492], "angle_as_laid_between_film_shortest_in_plane_bond_and_face_shortest_repeat_degrees": 31.4, "k_mesh": [3, 3, 1], "electron_barrier_with_HSE06_edges_eV": 3.7, "ceramic_HSE06_gap_on_its_mesh_eV": 6.68, "barrier_range_over_the_middle_atoms_eV": 0.32, "barrier_definition": "The bulk's HSE06 conduction edge, lined up on the electrostatic potential at the slab's middle atoms, less the slab's r²SCAN+rVV10 Fermi level. The range is the span of those atoms' line-ups. That span is between single sites of a thin, relaxed slab, and isn't the mean's error. In 173 test designs the innermost atoms alone moved the mean by at most about 0.25 eV.", "bulk_HSE06_and_r2SCAN_edges_seconds_on_16_CPUs": 11, "crystals": ["Si₂N₂O is indexed in Cmc21, with a = 8.867 Å, b = 5.481 Å, c = 4.845 Å, as DFT relaxed it. It started from the Crystallography Open Database's entry 2000185, which PET-MAD relaxed first."], "structure_relaxed_by_PET_MAD": {"cell_angstrom": [[-8.867, 0.0, 0.0], [0.0, -9.69, 0.0], [0.0, 0.0, 25.691]], "elements": ["N", "N", "N", "N", "Si", "Si", "Si", "Si", "O", "O", "O", "O", "Si", "Si", "Si", "Si", "N", "N", "N", "N", "N", "N", "N", "N", "Si", "Si", "Si", "Si", "O", "O", "O", "O", "Si", "Si", "Si", "Si", "N", "N", "N", "N", "N", "N", "N", "N", "Si", "Si", "Si", "Si", "O", "O", "O", "O", "Si", "Si", "Si", "Si", "N", "N", "N", "N", "Cr", "Cr", "Cr", "Cr", "Cr", "Cr", "Cr", "Cr", "Cr", "Cr", "Cr", "Cr", "Cr", "Cr", "Cr", "Cr", "Cr", "Cr", "Cr", "Cr", "Cr", "Cr", "Cr", "Cr", "Cr", "Cr", "Cr", "Cr", "Cr", "Cr", "Cr", "Cr", "Cr", "Cr", "Cr", "Cr", "Cr", "Cr", "Cr", "Cr", "Cr", "Cr", "Cr", "Cr", "Cr", "Cr", "Cr", "Cr", "Cr", "Cr", "Cr", "Cr", "Cr", "Cr", "Cr", "Cr"], "positions_angstrom": [[-6.323, -0.723, 5.5], [-6.323, -5.568, 5.5], [-2.544, -0.723, 5.5], [-2.544, -5.568, 5.5], [-5.902, -2.215, 5.893], [-5.902, -7.06, 5.893], [-2.966, -2.215, 5.892], [-2.966, -7.06, 5.892], [-4.434, -2.824, 5.568], [-4.434, -7.669, 5.568], [-0.0, -0.122, 6.425], [-0.0, -4.967, 6.425], [-7.265, -4.863, 6.689], [-7.265, -0.018, 6.689], [-1.602, -4.863, 6.689], [-1.602, -0.018, 6.689], [-6.849, -3.183, 6.904], [-6.849, -8.028, 6.904], [-2.018, -3.183, 6.904], [-2.018, -8.028, 6.904], [-1.917, -0.745, 8.267], [-1.917, -5.59, 8.267], [-6.95, -0.745, 8.267], [-6.95, -5.59, 8.267], [-1.562, -2.421, 8.415], [-1.562, -7.266, 8.415], [-7.304, -2.42, 8.415], [-7.304, -7.265, 8.415], [0.0, -2.687, 8.77], [0.0, -7.532, 8.77], [-4.434, -0.248, 9.215], [-4.434, -5.093, 9.215], [-2.846, -4.856, 9.506], [-2.846, -9.701, 9.506], [-6.023, -4.845, 9.508], [-6.023, -9.69, 9.508], [-2.482, -3.183, 9.667], [-2.482, -8.028, 9.667], [-6.375, -3.17, 9.659], [-6.375, -8.015, 9.659], [-6.421, -0.761, 11.004], [-6.421, -5.606, 11.004], [-2.433, -0.785, 11.006], [-2.433, -5.63, 11.006], [-6.021, -2.404, 11.167], [-6.021, -7.249, 11.167], [-2.85, -2.44, 11.184], [-2.85, -7.285, 11.184], [-4.437, -2.624, 11.483], [-4.437, -7.469, 11.483], [0.032, -0.054, 11.999], [0.032, -4.899, 11.999], [-7.2, -4.865, 12.367], [-7.2, -9.71, 12.367], [-1.586, -4.865, 12.292], [-1.586, -9.71, 12.292], [-6.751, -3.2, 12.488], [-6.751, -8.045, 12.488], [-2.075, -3.207, 12.509], [-2.075, -8.052, 12.509], [-7.696, -7.613, 14.187], [-4.049, -6.117, 14.306], [-8.992, -5.045, 14.296], [-6.484, -10.431, 14.473], [-2.788, -8.99, 14.248], [-5.407, -13.206, 14.078], [-10.297, -11.842, 14.145], [-10.297, -6.997, 14.145], [-6.484, -5.586, 14.473], [-2.788, -4.145, 14.248], [-8.992, -9.89, 14.296], [-5.407, -8.361, 14.078], [-7.696, -12.458, 14.187], [-4.049, -10.962, 14.306], [-9.698, -8.35, 16.083], [-5.85, -7.075, 16.192], [-10.938, -5.594, 16.138], [-8.467, -11.102, 16.154], [-4.567, -9.788, 16.16], [-7.167, -4.155, 16.175], [-3.365, -12.508, 16.099], [-8.467, -6.257, 16.154], [-4.567, -4.943, 16.16], [-9.698, -13.195, 16.083], [-7.167, -9.0, 16.175], [-3.365, -7.664, 16.099], [-5.85, -11.92, 16.192], [-10.938, -10.439, 16.138], [-7.789, -7.673, 18.108], [-3.988, -6.288, 18.108], [-9.055, -4.904, 18.108], [-6.522, -10.441, 18.108], [-2.722, -9.057, 18.108], [-5.255, -13.21, 18.108], [-10.322, -11.826, 18.108], [-10.322, -6.98, 18.109], [-6.522, -5.596, 18.109], [-2.722, -4.212, 18.109], [-9.055, -9.749, 18.109], [-5.255, -8.365, 18.109], [-7.789, -12.518, 18.109], [-3.988, -11.133, 18.109], [-9.689, -8.365, 20.191], [-5.889, -6.98, 20.191], [-10.955, -5.596, 20.191], [-8.422, -11.133, 20.191], [-4.622, -9.749, 20.191], [-7.155, -4.212, 20.191], [-3.355, -12.518, 20.191], [-8.422, -6.288, 20.191], [-4.622, -4.904, 20.191], [-9.689, -13.21, 20.191], [-7.155, -9.057, 20.191], [-3.355, -7.673, 20.191], [-5.889, -11.825, 20.191], [-10.955, -10.441, 20.191]]}, "structure_relaxed_by_DFT": {"cell_angstrom": [[-8.867, 0.0, 0.0], [0.0, -9.69, 0.0], [0.0, 0.0, 25.691]], "elements": ["N", "N", "N", "N", "Si", "Si", "Si", "Si", "O", "O", "O", "O", "Si", "Si", "Si", "Si", "N", "N", "N", "N", "N", "N", "N", "N", "Si", "Si", "Si", "Si", "O", "O", "O", "O", "Si", "Si", "Si", "Si", "N", "N", "N", "N", "N", "N", "N", "N", "Si", "Si", "Si", "Si", "O", "O", "O", "O", "Si", "Si", "Si", "Si", "N", "N", "N", "N", "Cr", "Cr", "Cr", "Cr", "Cr", "Cr", "Cr", "Cr", "Cr", "Cr", "Cr", "Cr", "Cr", "Cr", "Cr", "Cr", "Cr", "Cr", "Cr", "Cr", "Cr", "Cr", "Cr", "Cr", "Cr", "Cr", "Cr", "Cr", "Cr", "Cr", "Cr", "Cr", "Cr", "Cr", "Cr", "Cr", "Cr", "Cr", "Cr", "Cr", "Cr", "Cr", "Cr", "Cr", "Cr", "Cr", "Cr", "Cr", "Cr", "Cr", "Cr", "Cr", "Cr", "Cr", "Cr", "Cr"], "positions_angstrom": [[-6.323, -0.723, 5.5], [-6.323, -5.568, 5.5], [-2.544, -0.723, 5.5], [-2.544, -5.568, 5.5], [-5.902, -2.215, 5.893], [-5.902, -7.06, 5.893], [-2.966, -2.215, 5.892], [-2.966, -7.06, 5.892], [-4.434, -2.824, 5.568], [-4.434, -7.669, 5.568], [-0.0, -0.122, 6.425], [-0.0, -4.967, 6.425], [-7.265, -4.863, 6.689], [-7.265, -0.018, 6.689], [-1.602, -4.863, 6.689], [-1.602, -0.018, 6.689], [-6.849, -3.183, 6.904], [-6.849, -8.028, 6.904], [-2.018, -3.183, 6.904], [-2.018, -8.028, 6.904], [-1.917, -0.745, 8.267], [-1.917, -5.59, 8.267], [-6.95, -0.745, 8.267], [-6.95, -5.59, 8.267], [-1.562, -2.421, 8.415], [-1.562, -7.266, 8.415], [-7.304, -2.42, 8.415], [-7.304, -7.265, 8.415], [0.0, -2.687, 8.77], [0.0, -7.532, 8.77], [-4.436, -0.274, 9.158], [-4.436, -5.119, 9.158], [-2.862, -4.862, 9.493], [-2.862, -9.707, 9.493], [-6.009, -4.844, 9.493], [-6.009, -9.689, 9.493], [-2.526, -3.178, 9.642], [-2.526, -8.023, 9.642], [-6.336, -3.157, 9.644], [-6.336, -8.002, 9.644], [-6.375, -0.74, 11.01], [-6.375, -5.584, 11.01], [-2.479, -0.78, 11.004], [-2.479, -5.625, 11.004], [-6.008, -2.388, 11.159], [-6.008, -7.232, 11.159], [-2.854, -2.439, 11.169], [-2.854, -7.284, 11.169], [-4.434, -2.614, 11.592], [-4.434, -7.459, 11.592], [0.025, 0.193, 11.211], [0.025, -4.652, 11.211], [-7.457, -4.755, 12.114], [-7.457, -9.6, 12.114], [-1.37, -4.818, 12.077], [-1.37, -9.663, 12.077], [-6.771, -3.196, 12.445], [-6.771, -8.041, 12.445], [-2.046, -3.243, 12.441], [-2.046, -8.088, 12.441], [-7.81, -7.746, 14.154], [-4.034, -6.259, 14.164], [-8.98, -5.018, 14.255], [-6.541, -10.455, 14.338], [-2.775, -9.027, 14.175], [-5.332, -13.196, 13.95], [-10.228, -11.864, 14.034], [-10.228, -7.019, 14.034], [-6.541, -5.61, 14.338], [-2.775, -4.182, 14.175], [-8.98, -9.863, 14.255], [-5.332, -8.351, 13.95], [-7.81, -12.59, 14.154], [-4.034, -11.104, 14.164], [-9.69, -8.387, 16.259], [-5.874, -7.022, 16.273], [-10.949, -5.627, 16.247], [-8.442, -11.171, 16.296], [-4.599, -9.775, 16.266], [-7.137, -4.228, 16.286], [-3.357, -12.546, 16.219], [-8.442, -6.326, 16.296], [-4.599, -4.93, 16.266], [-9.69, -13.232, 16.259], [-7.137, -9.073, 16.286], [-3.357, -7.701, 16.219], [-5.874, -11.867, 16.273], [-10.949, -10.472, 16.247], [-7.783, -7.699, 18.37], [-3.983, -6.315, 18.37], [-9.05, -4.931, 18.37], [-6.516, -10.468, 18.37], [-2.716, -9.084, 18.37], [-5.25, -13.236, 18.37], [-10.316, -11.852, 18.37], [-10.316, -7.007, 18.37], [-6.516, -5.623, 18.37], [-2.716, -4.239, 18.37], [-9.05, -9.776, 18.37], [-5.25, -8.392, 18.37], [-7.783, -12.544, 18.37], [-3.983, -11.16, 18.37], [-9.683, -8.392, 20.453], [-5.883, -7.007, 20.453], [-10.95, -5.623, 20.453], [-8.416, -11.16, 20.453], [-4.616, -9.776, 20.453], [-7.15, -4.239, 20.453], [-3.35, -12.544, 20.453], [-8.416, -6.315, 20.453], [-4.616, -4.931, 20.453], [-9.683, -13.236, 20.453], [-7.15, -9.084, 20.453], [-3.35, -7.699, 20.453], [-5.883, -11.852, 20.453], [-10.95, -10.468, 20.453]]}, "run_times": ["search of a film's placings with PET-MAD (116 atoms): 207 s on 16 vCPUs (AMD EPYC).", "r²SCAN+rVV10 relaxation of a slab in our DFT code (116 atoms): 673 s on 60 vCPUs (AMD EPYC).", "r²SCAN+rVV10 relaxation of a slab in our DFT code, 6 runs (56 to 60 atoms): 47 to 462 s each on 16 vCPUs (AMD EPYC).", "r²SCAN+rVV10 levels of a slab in our DFT code (116 atoms): 53 s on 60 vCPUs (AMD EPYC)."]}